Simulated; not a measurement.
{"formula": "K3HS2O8", "space_group": "C2/c", "property": "orbital make-up of the electronic states", "method": {"name": "r²SCAN, with Löwdin's projections of the states", "program": "our DFT code", "known_error": "In our tests on 61 crystals, our DFT code and VASP agreed within 0.05 eV on a centre and 1 point on a share nine times in ten, but another choice of orbitals often changes a share by 10 to 60% of itself, and typically moves a centre by 0.1 eV, or by 0.3 for an early metal's d and 0.7 for a metal's p."}, "notes": ["Our DFT code projects the states on free atoms' orbitals, made orthogonal by Löwdin's method, and our own script averages over energy, so counts and shares are approximate.", "A shell's centre is the mean energy of the middle 80% of its filled states, over all its element's atoms, and its marks are the means around their 10% and 90% points. Its count includes its share of the bonds, so a formally empty shell has one too.", "What a shell has below the lowest energy that is counted, as in the 2s bands of N, O and F, is left out, so its count can be short.", "Energies are from the valence-band top, and states are counted down to −12 eV, or −17 for K 3p. A shell may have gaps between its marks, so its centre is a mean and needn't be a level. Weight in a distant band can pull a mark far out, and the centre too.", "The shares of the highest filled and the lowest empty state are means over any states that are degenerate with them. Those within 0.3 eV can differ, since a flatter band nearby can outweigh that state.", "The remaining notes are on the crystal's structure and ground state.", "The gap in r²SCAN is typically 20 to 30% too narrow, by our tests."], "caution": "Some of these results are doubtful; see the notes after them.", "structure": {"cell": {"a": 14.623, "b": 5.679, "c": 9.739, "beta": 103.14}, "sites": [["K", "4e", 0, 0.2488, 0.25], ["K", "8f", 0.1927, 0.2703, 0.6522], ["H", "4a", 0, 0, 0], ["S", "8f", 0.1162, 0.2246, 0.963], ["O", "8f", 0.0094, 0.1816, 0.94], ["O", "8f", 0.1288, 0.4445, 0.8915], ["O", "8f", 0.1531, 0.2389, 0.1165], ["O", "8f", 0.1548, 0.0204, 0.9026]], "relaxed_in": "r²SCAN", "starting_structure": "a measured one, of the deuterated compound, from the Crystallography Open Database"}, "values": {"filled_shells": {"K 3p": {"electrons_per_atom": 6.0, "centre_eV": -10.99, "lower_mark_eV": -11.2, "upper_mark_eV": -10.8}, "H 1s": {"electrons_per_atom": 0.4, "centre_eV": -8.0, "lower_mark_eV": -9.6, "upper_mark_eV": -4.0}, "S 3p": {"electrons_per_atom": 1.2, "centre_eV": -5.76, "lower_mark_eV": -7.3, "upper_mark_eV": -4.0}, "O 2p": {"electrons_per_atom": 4.9, "centre_eV": -2.57, "lower_mark_eV": -6.6, "upper_mark_eV": -0.3}}, "shares_within_0.3_eV_of_the_valence_band_top_percent": {"O 2p": 99, "the rest": 1}, "shares_within_0.3_eV_of_the_conduction_band_bottom_percent": {"O 2p": 4, "H 1s": 1, "the rest": 95}, "shares_of_the_highest_filled_state_percent": {"O 2p": 99, "the rest": 1}, "shares_of_the_lowest_empty_state_percent": {"O 2p": 3, "H 1s": 1, "the rest": 96}}, "ground_state": {"method": "r²SCAN", "program": "our DFT code", "energy_above_hull_meV_per_atom": 0, "magnetic_order": "none"}, "notes_on_the_results": {"notes": ["The highest energy at which K 3p holds most of the states is −10.75 eV, and the next band begins 1.20 eV above that.", "The rest of the states lies in shells that aren't named, such as most elements' outer s, or in no orbital, as between the atoms. At the conduction-band bottom it is so large that the named shells are a poor description. Most metals' empty p shells aren't projected on, so their neighbours' counts and shares take in part of that weight."]}, "run_times": {"this_property": ["Our DFT code, r²SCAN single point with density of states (28 atoms, 75 k-points, 726-point k-mesh for the density of states): 67 s on 16 vCPUs (AMD EPYC)."]}}